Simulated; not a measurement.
{"series": "Be in the voids of amorphous equal alloys of Ta", "what_changes": "the other metal", "about": "These values are gathered from the members' own records, and the series may have further members that aren't given here. A pair of members is compared in the methods that have both. The methods disagree on it if two put it in opposite orders, each by more than any stated margin, and it's otherwise too close to tell if one is within that margin. Signs are counted likewise. A percentage is null where the mean size is within the margin. Agreement between methods doesn't show that they're right.", "quantities": [{"quantity": "the mean solution energy of an extra atom that was put into a void, against its element, in eV", "methods_and_checks": ["Plane-wave PAW DFT, on paths that a learned potential proposed, in cells of 100 to 120 atoms that learned potentials quenched. The other methods are single points on them, and PBEsol's and RPBE's are scaled to their own volumes. This missed its check. In 16 scored cases in glasses of metals alone, the main method's mean barrier was on average 48% from the measured activation energy of diffusion (Hahn et al., 1987; Dörner and Mehrer, 1991; Sharma et al., 1994; Faupel et al., 2003; Rigoni et al., 2024), and too low in all, where our mark was 20%. So these single hops' barriers and rates shouldn't be taken for those of long-range diffusion. Changes between guests in one glass were off by a mean of 0.18 eV, or 65% of their measured size, and 8 of the 8 over 0.3 eV had the right sign. Ag's mean barrier in CuZr was 32% over a doubtful measurement that we had set aside beforehand. No solution energy was checked. Sites differ, so in nitrides and carbides a case's mean solution energy has a standard error of about 0.24 eV (34% of its typical size), and its mean barrier one of 0.23 eV (18%). In other hosts those are 0.16 eV (26%) and 0.18 eV (16%)."], "members": [{"member": "amorphous Co₅₀Ta₅₀"}, {"member": "amorphous Ni₅₀Ta₅₀", "note": "In 1 of 6 places it took a host atom's site.", "r²SCAN": -0.13, "PBEsol": -0.11, "RPBE": -0.12}, {"member": "amorphous Cu₅₀Ta₅₀", "r²SCAN": -0.15, "PBEsol": -0.14, "RPBE": -0.11}, {"member": "amorphous Ru₅₀Ta₅₀", "r²SCAN": -0.54, "PBEsol": -0.55, "RPBE": -0.53}]}, {"quantity": "the mean barrier of the lowest single hop that was found from where it came to rest, in eV", "methods_and_checks": ["Plane-wave PAW DFT, on paths that a learned potential proposed, in cells of 100 to 120 atoms that learned potentials quenched. The other methods are single points on them, and PBEsol's and RPBE's are scaled to their own volumes. This missed its check. In 16 scored cases in glasses of metals alone, the main method's mean barrier was on average 48% from the measured activation energy of diffusion (Hahn et al., 1987; Dörner and Mehrer, 1991; Sharma et al., 1994; Faupel et al., 2003; Rigoni et al., 2024), and too low in all, where our mark was 20%. So these single hops' barriers and rates shouldn't be taken for those of long-range diffusion. Changes between guests in one glass were off by a mean of 0.18 eV, or 65% of their measured size, and 8 of the 8 over 0.3 eV had the right sign. Ag's mean barrier in CuZr was 32% over a doubtful measurement that we had set aside beforehand. No solution energy was checked. Sites differ, so in nitrides and carbides a case's mean solution energy has a standard error of about 0.24 eV (34% of its typical size), and its mean barrier one of 0.23 eV (18%). In other hosts those are 0.16 eV (26%) and 0.18 eV (16%)."], "members": [{"member": "amorphous Co₅₀Ta₅₀"}, {"member": "amorphous Ni₅₀Ta₅₀", "note": "In 1 of 6 places it took a host atom's site.", "r²SCAN": 1.27, "PBEsol": 1.24, "RPBE": 1.16}, {"member": "amorphous Cu₅₀Ta₅₀", "r²SCAN": 0.72, "PBEsol": 0.7, "RPBE": 0.65}, {"member": "amorphous Ru₅₀Ta₅₀", "r²SCAN": 1.26, "PBEsol": 1.26, "RPBE": 1.17}]}, {"quantity": "the mean energy at that hop's top, against the guest's element, in eV", "methods_and_checks": ["Plane-wave PAW DFT, on paths that a learned potential proposed, in cells of 100 to 120 atoms that learned potentials quenched. The other methods are single points on them, and PBEsol's and RPBE's are scaled to their own volumes. This missed its check. In 16 scored cases in glasses of metals alone, the main method's mean barrier was on average 48% from the measured activation energy of diffusion (Hahn et al., 1987; Dörner and Mehrer, 1991; Sharma et al., 1994; Faupel et al., 2003; Rigoni et al., 2024), and too low in all, where our mark was 20%. So these single hops' barriers and rates shouldn't be taken for those of long-range diffusion. Changes between guests in one glass were off by a mean of 0.18 eV, or 65% of their measured size, and 8 of the 8 over 0.3 eV had the right sign. Ag's mean barrier in CuZr was 32% over a doubtful measurement that we had set aside beforehand. No solution energy was checked. Sites differ, so in nitrides and carbides a case's mean solution energy has a standard error of about 0.24 eV (34% of its typical size), and its mean barrier one of 0.23 eV (18%). In other hosts those are 0.16 eV (26%) and 0.18 eV (16%)."], "members": [{"member": "amorphous Co₅₀Ta₅₀"}, {"member": "amorphous Ni₅₀Ta₅₀", "note": "In 1 of 6 places it took a host atom's site.", "r²SCAN": 1.14, "PBEsol": 1.13, "RPBE": 1.04}, {"member": "amorphous Cu₅₀Ta₅₀", "r²SCAN": 0.57, "PBEsol": 0.56, "RPBE": 0.54}, {"member": "amorphous Ru₅₀Ta₅₀", "r²SCAN": 0.72, "PBEsol": 0.71, "RPBE": 0.64}]}]}